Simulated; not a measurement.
{"formula": "LiCa7Ge3H3", "space_group": "Pnma", "property": "point defect", "of": {"defect": "interstitial Ca"}, "method": {"name": "DD-RSH-CAM supercell at one k-point, with the atoms held where r²SCAN left them after a search in PBEsol, and corrected for its size", "program": "VASP 6.6.1, with our DFT code for the band gap and the permittivities, and pydefect 0.10.1 for the correction"}, "notes": ["Charges from +2 to 0 were calculated, in a supercell of 112 atoms whose images lie 13.1 Å apart. There, at one mean-value k-point, away from Γ, VASP relaxed seven defect structures with PBEsol, and then, with r²SCAN, the best at each charge that the defect held. A relaxation stops, often at its first step in the second functional, once it is predicted to gain under 4 meV more in the first or 8 meV in the second, and that gain is counted. One that runs out of steps may have up to 50 meV left. The size correction (after Kumagai and Oba) uses a static permittivity of 21 to 31 by axis.", "Only its likeliest places were calculated, so a lower one may have been missed. Only the nearest neighbours are listed, so longer bonds may be left out.", "A shallow level's depth isn't the hybrid's own, since the model takes its mass and permittivity from the study in r²SCAN."], "caution": "Some of these results are doubtful; see the notes after them.", "values": {"host_band_gap_eV": 1.24, "stable_charges": [2, 1, 0], "further_charges_may_be_stable": true, "transition_levels": [{"charges": "+2/+1", "above_valence_band_eV": 1.19, "below_conduction_band_eV": 0.05, "kind": "shallow donor"}, {"charges": "+1/0", "above_valence_band_eV": 1.23, "below_conduction_band_eV": 0.01, "kind": "shallow donor"}]}, "structure": {"cell": {"a": 9.822, "b": 13.714, "c": 8.727}, "sites": [["Li", "4c", 0.135, 0.25, 0.2443], ["Ca", "4c", 0.3838, 0.25, 0.8047], ["Ca", "8d", 0.0892, 0.1101, 0.945], ["Ca", "8d", 0.1135, 0.6105, 0.6698], ["Ca", "8d", 0.1847, 0.119, 0.5457], ["Ge", "4c", 0.3929, 0.25, 0.4235], ["Ge", "8d", 0.1317, 0.5251, 0.2875], ["H", "4c", 0.0234, 0.25, 0.4597], ["H", "4c", 0.1334, 0.25, 0.748], ["H", "4c", 0.2479, 0.25, 0.0408]], "relaxed_in": "r²SCAN", "starting_structure": "a calculated one from the Materials Project"}, "ground_state": {"method": "r²SCAN", "program": "our DFT code", "energy_above_hull_meV_per_atom": 0, "magnetic_order": "none"}, "notes_on_the_results": {"notes": ["VASP then ran DD-RSH-CAM on two of the defect's structures and on the perfect cell, with the atoms held. Those are the states that were stable in r²SCAN or might become so, and the hybrid hasn't tested any other charge. The valence-band top is the perfect cell's highest level, moved by r²SCAN's step from its k-point to the true top, and the gap of 1.2 eV is DD-RSH-CAM's by our DFT code. DD-RSH-CAM's share of exact exchange falls from 100% at short range to 9% at long range, which is the inverse of the crystal's electronic permittivity, and is half way between at 0.4 Å.", "As the Fermi level rises through the gap, the defect's charge goes from +2 to +1, then 0. (+2/+1) is shallow: no deeper state of its electron was found, and a hydrogen-like model with a calculated band mass of 0.55 free-electron masses binds it by roughly 0.047 eV. (+1/0) is shallow: no deeper state of its electron was found, and a hydrogen-like model with a calculated band mass of 0.55 free-electron masses binds it by roughly 0.012 eV. No negative state was found to be stable in the gap.", "Counting from the valence-band top, the study from r²SCAN's energies, in HSE06's gap of 1.2 eV, has (+2/+1) shallow, about 0.047 eV from the conduction-band bottom by a hydrogen-like model; (+1/0) shallow, about 0.012 eV from the conduction-band bottom by a hydrogen-like model.", "At a charge of +2, it has 4 Ge at 2.78 to 3.07 Å and 4 Ca at 2.80 to 2.94 Å.", "In DD-RSH-CAM some of the charge is in a band at a charge of +1, so that state is left out.", "No run was made at a negative charge, since the search stops where PBEsol shows no level of the defect's own for more electrons, so such a state isn't ruled out.", "These further numbers aren't settled. A state at a charge of +1 isn't counted, since some of the charge is in a band. If it is counted, then by DD-RSH-CAM's own states, at +2 and +1, (+2/+1) lies 0.23 eV below the conduction-band bottom. The energy of so spread an electron depends on the cell. At its one k-point, the perfect crystal's lowest empty level lies 0.15 eV above the conduction-band bottom, and the electron gains up to 0.13 eV by exchange with itself.", "The remaining notes are on the crystal's structure and ground state.", "At its size, the gap in r²SCAN is typically 20 to 40% too narrow, by our tests, and can be under half the real one."], "on_the_method": {"known_error": "This sort of defect wasn't checked systematically, but donors' levels deeper than 0.1 eV were 0.4 eV from measured ones on average, and anion vacancies' 0.2 eV."}}, "run_times": {"this_property": ["Our DFT code, r²SCAN DFPT permittivity and Born charges with their ground state (56 atoms, 24 k-points, further k-points of its own for the field's response): 12 min on 16 vCPUs (Intel Xeon).", "Our DFT code, RPA@r²SCAN dielectric matrix at one q-point with its ground state (56 atoms, 1 k-point, 4,904 empty bands, 100 eV screening cutoff): 24 min on 16 vCPUs (Intel Xeon).", "Our DFT code, DD-RSH-CAM single point (56 atoms, 4 k-points): 5.9 min on 32 vCPUs (Intel Xeon).", "Our DFT code, DD-RSH-CAM's screened stand-in single point with band energies (56 atoms, 4 k-points, bands at 1 k-point): 7.2 min on 32 vCPUs (Intel Xeon).", "Our DFT code, r²SCAN single point (56 atoms, 8 k-points): 48 s on 4 vCPUs (Intel Xeon).", "Our DFT code, HSE06 single point with band energies (56 atoms, 4 k-points, bands at 1 k-point): 3.8 min on 32 vCPUs (Intel Xeon).", "Our DFT code, r²SCAN single point with band energies (56 atoms, 24 k-points, bands at 4 k-points): 18 s on 16 vCPUs (AMD EPYC).", "Our DFT code, r²SCAN DFPT Γ-point phonons, permittivity and Born charges with their ground state (56 atoms, 24 k-points, further k-points of its own for the field's response): 9.5 min on 16 vCPUs (AMD EPYC).", "pydefect, finite-size charge corrections, 9 runs: 2 to 3 s each on 4 vCPUs, summing to 20 s.", "Its runs, timed or not, include those on the perfect crystal, and the semilocal search for the defect's structures."]}}